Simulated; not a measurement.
{"formula": "Sc5CSe4", "space_group": "I4/m", "property": "magnetic moments under pressure", "method": {"name": "r²SCAN, from cells of slightly less and more volume with the shape and atoms relaxed, at 0 K", "program": "dft", "known_error": "In our tests of r²SCAN on three strongly magnetic metals, the net moment's fall with pressure was within 12% of the measured one in two of them, but three times too small in YFe₂, and in 29 crystals whose d ln m/d ln V was 1 or more, another meta-GGA found no magnetic order in half, and typically differed by a factor of two in the rest."}, "caution": "The crystal's structure or ground state is in some doubt; see the notes after the results.", "values": {"log_moment_slope_with_log_volume": null, "hydrostatic_bulk_modulus_GPa": 75.2}, "structure": {"cell": {"a": 8.472, "c": 5.314}, "sites": [["Sc", "2a", 0, 0, 0], ["Sc", "8h", 0.248, 0.4133, 0], ["C", "2b", 0, 0, 0.5], ["Se", "8h", 0.0941, 0.6955, 0]], "relaxed_in": "r²SCAN", "starting_structure": "a calculated one from the Open Quantum Materials Database"}, "ground_state": {"method": "r²SCAN", "program": "dft", "energy_above_hull_meV_per_atom": 30, "magnetic_order": "ferromagnetic", "kind_of_order_is_decided_in_this_method": false}, "notes_on_the_results": {"notes": ["With 2% less and more volume (steps of 0.02 in ln V), and the shape and atoms relaxed, in the same magnetic order, the pressure changes by +1.46 and −1.55 GPa, which is a bulk modulus of 75.2 GPa. Each 1% of volume changes a by 0.37% and c by 0.26%.", "The moments are lost when squeezed, so no slope is given. From the squeezed cell to the stretched one, the integral of the spin density's size is 0.000, 0.094 and 0.102 μB per atom.", "The remaining notes are on the crystal's structure and ground state.", "The magnetic order is undecided, since the lowest states are too close to rank with confidence. DFT often gives a metal weak moments that the real one lacks, so this one's may not be real."]}, "run_times": {"this_property": ["r²SCAN relaxation in a fixed cell, 6 runs (10 atoms, 500 k-points, spin-polarised): from 15 s (1 step) to 50 s (3 steps) on 16 vCPUs (AMD EPYC), summing to 3.1 min."]}}